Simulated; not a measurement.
{"formula": "Tl3TaS4", "space_group": "I-43m", "property": "relaxed structure and ground state", "method": {"name": "r²SCAN+D4", "program": "dft", "in_general": "The crystal is relaxed with density functional theory in a plane-wave PAW code, using r²SCAN+D4, with spin. That is r²SCAN, a meta-GGA functional, with the D4 correction for dispersion forces. DFT starts from a learned potential's guess (PET-MAD or PET-OMat) where that lies near the starting structure, and from the starting structure too where the guess goes far. A few collinear magnetic orders are tried wherever a moment survives, and the relaxation keeps the starting symmetry unless such an order lowers it. All this is at 0 K, for perfectly ordered crystals, without zero-point energy, spin–orbit coupling or a Hubbard U. D4 adds an attraction between pairs of atoms, whose strength goes by their elements, their numbers of neighbours and their estimated charges, and a term for triples. For many elements the pairs' strength can change abruptly with the number of neighbours, which put steps of up to 40 meV per atom in the energies of their measured crystals as we scaled the cells. Such steps turned up with Be, Na, Mg, K, Ca, Cr, Mn, Fe, Co, Ni, Rb, Sr, Tc, Ru, Pd, In, Sn, Cs, Ba, Eu, Re, Os, Tl and Pb, though seldom with some of them. Smaller ones, of up to about 7 meV per atom, also turned up with some of the other elements, most often Mo and W.", "caveats": ["Spin–orbit coupling, which is left out, may narrow this gap. In our tests on 202 insulators with thallium, pooled over methods from PBE and r²SCAN to hybrids and G₀W₀, it took 0.15 eV off the gap in the median, and up to 1.0."]}, "notes": ["The dispersion term of r²SCAN+D4 can change abruptly with an atom's number of neighbours. As we scaled measured crystals' cells, this put steps of up to 13 meV per atom in the energies of some with Tl. We didn't check this crystal or its elements' references for such a step. One could make its cell and energy wrong."], "structure": {"cell": {"a": 7.754}, "sites": [["Tl", "6b", 0, 0.5, 0.5], ["Ta", "2a", 0, 0, 0], ["S", "8c", 0.1697, 0.1697, 0.1697]], "relaxed_in": "r²SCAN+D4", "starting_structure": "a measured one from the Crystallography Open Database", "before_relaxation": {"space_group": "I-43m", "cell": {"a": 7.67}, "sites": [["Tl", "6b", 0, 0.5, 0.5], ["Ta", "2a", 0, 0, 0], ["S", "8c", 0.18, 0.18, 0.18]]}}, "values": {"volume_Å3_per_atom": 29.13, "density_g_per_cm3": 6.57, "formation_energy_eV_per_atom": -0.822, "band_gap_eV": 2.88, "least_direct_gap_eV": 2.96, "magnetic_order": "none"}, "measured": ["Measured at an unlisted temperature: a = 7.670 Å (Crevecoeur, Acta Crystallographica 17, 757, 1964; COD 2310548). The relaxed volume is 3.3% larger. In the measured cell, the relaxed fractional coordinates put every atom within 0.14 Å of its measured place."], "notes_on_the_results": {"notes": ["Relaxed Tl₃TaS₄: space group I-43m, 8 atoms in the primitive cell, 29.13 Å³ per atom, 6.57 g/cm³", "Neighbours: Tl has 4 S at 3.17 Å [TlS₄, with angles of 72 and 131°]. Ta has 4 S at 2.28 Å [TaS₄ tetrahedron]. S has 1 Ta at 2.28 Å and 3 Tl at 3.17 Å. The shortest Tl–Tl distance is 3.88 Å and Tl–Ta 3.88 Å.", "Formation energy: −0.822 eV per atom, from hcp Tl (space group P6_3/mmc), bcc Ta (space group Im-3m) and orthorhombic S₈ (space group Fddd).", "Magnetism: no moments survive from a start with parallel spins.", "Band gap (r²SCAN+D4): 2.88 eV, indirect, from N to H. The least direct gap is 2.96 eV, at N. Spin–orbit coupling, which is left out, may narrow this gap. In our tests on 202 insulators with thallium, pooled over methods from PBE and r²SCAN to hybrids and G₀W₀, it took 0.15 eV off the gap in the median, and up to 1.0."]}, "run_times": {"this_calculation": ["r²SCAN+D4 single point (8 atoms, 4×4×4 k-mesh, spin-polarised): 6 s on 4 vCPUs (AMD EPYC).", "r²SCAN+D4 relaxation, 2 runs (8 atoms): 9 s (4×4×4 k-mesh, 4 steps) and 18 s (6×6×6 k-mesh, 2 steps) on 4 vCPUs.", "r²SCAN+D4 single point with band energies, 2 runs (8 atoms, 4×4×4 k-mesh): 5 s (bands at 19 k-points) and 5 s (bands at 8 k-points) on 4 vCPUs (AMD EPYC).", "Together these used 2.9 vCPU-minutes."]}}